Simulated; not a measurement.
{"material": "amorphous As₁₃Te₅₆S₃₁", "nominal_atomic_percent": {"As": 13.0, "S": 31.0, "Te": 56.0}, "how_its_cells_were_made": "A learned potential (a NEP) cooled 6 melts of about 100 atoms (starting temperature 1200 K) at 0.7 K/ps, under 0.3 GPa, and another, PET-MAD, annealed them. VASP, in r²SCAN+rVV10 without spin, then relaxed each glass's atoms and volume at 0 K. The melts were cooled under a load, which was chosen to bring six trial glasses near their measured densities. So fast a quench leaves more disorder than a real glass has, and the composition may really crystallise or unmix.", "cell": "Number 6 of 6. One cell's values scatter about the glass's.", "atoms_in_the_cell": {"As": 14, "S": 32, "Te": 58}, "structure": {"method": "A learned potential's quench, last relaxed in r²SCAN+rVV10 by our DFT code.", "cubic_cell_side_angstrom": 14.889, "positions_angstrom": {"As": [[10.24, 5.89, 10.12], [12.99, 6.41, 3.39], [10.46, 10.56, 7.78], [2.28, 10.16, 13.23], [0.38, 12.36, 11.12], [10.53, 12.6, 14.08], [14.27, 9.57, 3.86], [11.15, 13.97, 7.19], [12.19, 1.75, 9.27], [14.7, 14.6, 8.61], [0.26, 3.6, 3.15], [13.43, 0.66, 2.71], [10.24, 13.76, 2.4], [12.55, 2.23, 0.89]], "S": [[10.49, 5.61, 12.37], [13.23, 14.87, 10.29], [10.55, 8.1, 9.7], [14.76, 5.45, 4.46], [5.19, 13.6, 7.31], [10.36, 10.37, 14.48], [13.28, 14.67, 6.81], [1.49, 14.27, 11.75], [10.31, 0.7, 8.57], [12.44, 5.2, 9.8], [13.9, 11.21, 5.46], [11.28, 2.6, 11.12], [12.13, 12.66, 12.48], [5.53, 0.56, 1.16], [11.24, 5.45, 6.36], [9.49, 0.42, 0.9], [1.13, 12.54, 0.5], [11.55, 0.03, 3.85], [0.33, 12.4, 8.82], [1.84, 10.66, 11.03], [13.67, 4.09, 1.41], [11.92, 13.27, 0.92], [8.77, 2.4, 13.5], [14.37, 7.39, 1.86], [4.27, 8.28, 7.17], [12.85, 8.11, 4.94], [12.83, 10.5, 2.39], [5.76, 4.43, 9.54], [7.6, 3.65, 6.19], [0.4, 10.9, 14.39], [13.8, 2.21, 4.32], [11.44, 12.35, 8.73]], "Te": [[7.54, 13.66, 6.95], [5.21, 7.05, 5.31], [1.66, 6.51, 8.53], [5.35, 5.31, 0.84], [1.75, 7.54, 13.1], [12.9, 10.41, 11.88], [6.17, 12.13, 14.4], [10.04, 3.6, 3.05], [3.55, 13.46, 12.88], [2.95, 4.35, 10.59], [5.44, 14.05, 3.03], [8.57, 6.82, 13.31], [3.36, 1.65, 9.75], [3.62, 2.93, 3.39], [13.84, 7.14, 12.82], [6.76, 10.41, 12.28], [4.65, 13.26, 10.26], [2.78, 5.87, 1.69], [3.78, 0.71, 4.89], [10.34, 9.35, 12.05], [13.41, 8.85, 8.72], [9.52, 7.23, 5.86], [2.64, 4.68, 6.6], [12.66, 8.68, 0.68], [6.13, 4.36, 3.36], [14.38, 4.33, 13.11], [7.64, 10.85, 8.07], [1.47, 2.37, 7.44], [3.39, 8.05, 3.3], [4.86, 10.2, 1.1], [1.74, 1.27, 0.66], [9.09, 5.82, 0.91], [5.13, 1.64, 12.61], [4.67, 7.76, 10.24], [5.63, 2.38, 8.29], [7.93, 2.05, 1.89], [2.1, 11.86, 2.69], [4.99, 7.9, 12.99], [7.18, 3.44, 11.84], [0.9, 8.89, 7.26], [8.03, 9.9, 4.91], [9.95, 0.82, 12.17], [7.73, 0.34, 4.46], [7.36, 8.22, 9.6], [13.14, 6.15, 7.7], [7.06, 8.3, 1.35], [0.49, 12.99, 4.57], [2.81, 3.04, 13.6], [5.0, 10.84, 4.48], [0.23, 3.55, 10.59], [4.59, 10.82, 7.16], [14.28, 1.07, 14.12], [10.55, 11.11, 5.25], [8.71, 12.21, 11.24], [7.11, 14.49, 10.72], [7.66, 5.93, 7.48], [9.69, 2.58, 5.66], [8.89, 10.16, 2.19]]}}, "density": {"method": "The volume that VASP's r²SCAN+rVV10 gave after the learned potential's quench.", "known_error": "It was about 4% under the measured density in 32 chalcogenide glasses and films.", "g_per_cm3": 4.77}, "thermal_conductivity": {"method": "Calculated by the harmonic theory of Allen and Feldman, in r²SCAN+rVV10 without spin, by our plane-wave PAW DFT code. That relaxed the cell's atoms again at its volume, to 0.003 eV/Å, and found its force constants by perturbation theory, at 300 eV and Γ. They were interpolated to 4×4×4 wavevectors. The long-ranged forces of the Born charges are left out in this cell, where the filled and empty levels at that k-point, which may be a defect's, lie within 0.5 eV, and the levels there are smeared by 0.05 eV. A mode's diffusivity sums its couplings to the others by the heat flux, and we gave that sum's delta function a Gaussian's standard deviation of 0.33 meV, which is four spacings of the lower half of the modes. The modes have Bose–Einstein statistics, and the structure is frozen at every temperature. Anharmonicity, the long free paths of sound waves, any electrons' heat and a film's interfaces are left out.", "known_error": "It usually reads low, and it failed its check on changes. For about 35 chalcogenide glasses and films at room temperature, it gave a median of about 0.75 of the measured value, and 0.6 to 1.15 for eight in ten. Most bulk selenides read about 0.7, as did Ge₂Sb₂Te₅, the best-measured film, while one laboratory's films and two Te-rich glasses mostly read high. It followed the changes among bulk Ge–Ga–Se glasses, but among like tellurides it did worse than assuming none. Other temperatures are unchecked, and many such glasses soften or crystallise below 600 K.", "at_300_k_w_per_m_k": 0.143, "along_x_y_and_z_at_300_k_w_per_m_k": [0.129, 0.156, 0.144], "by_temperature_w_per_m_k": {"100 K": 0.133, "150 K": 0.139, "200 K": 0.141, "250 K": 0.142, "300 K": 0.143, "400 K": 0.144, "500 K": 0.144, "600 K": 0.144}}, "run_times": ["r²SCAN+rVV10 relaxation, perturbation theory and Allen–Feldman sums in our DFT code (104 atoms): 2,694 s on 16 vCPUs (AMD EPYC)."]}